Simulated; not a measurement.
{"formula": "CsPbI3", "space_group": "Pnma", "property": "relaxed structure and ground state", "method": {"name": "rev-vdW-DF2", "program": "VASP 6.6.1", "in_general": "The crystal is relaxed with density functional theory in VASP, a plane-wave PAW code, using rev-vdW-DF2, a nonlocal van der Waals functional, with spin. DFT starts from a learned potential's guess (PET-MAD or PET-OMat) where that lies near the starting structure, and from the starting structure too where the guess goes far. A few collinear magnetic orders are tried wherever a moment survives, and the relaxation keeps the starting symmetry unless such an order lowers it. All this is at 0 K, for perfectly ordered crystals, without zero-point energy, spin–orbit coupling or a Hubbard U. VASP gives the energies, forces and stresses, and our own optimiser moves the atoms and the cell, with the stress corrected for the finite cutoff.", "caveats": ["Spin–orbit coupling, which is left out, may narrow this gap. In our tests on 186 insulators with lead, pooled over methods from PBE and r²SCAN to hybrids and G₀W₀, it took 0.3 eV off the gap in the median, and up to 1.4.", "Two forms have this group. This is the yellow one, and the black perovskite is calculated apart."]}, "structure": {"cell": {"a": 10.449, "b": 4.805, "c": 17.766}, "sites": [["Cs", "4c", 0.0832, 0.25, 0.1717], ["Pb", "4c", 0.3391, 0.25, 0.9389], ["I", "4c", 0.199, 0.25, 0.7849], ["I", "4c", 0.3399, 0.25, 0.5025], ["I", "4c", 0.4661, 0.25, 0.1142]], "relaxed_in": "rev-vdW-DF2", "starting_structure": "a measured one from the Crystallography Open Database", "before_relaxation": {"space_group": "Pnma", "cell": {"a": 10.45, "b": 4.796, "c": 17.76}, "sites": [["Cs", "4c", 0.0843, 0.25, 0.1709], ["Pb", "4c", 0.3397, 0.25, 0.938], ["I", "4c", 0.2009, 0.25, 0.7872], ["I", "4c", 0.3367, 0.25, 0.5016], ["I", "4c", 0.4681, 0.25, 0.1145]]}}, "values": {"volume_Å3_per_atom": 44.6, "density_g_per_cm3": 5.37, "formation_energy_eV_per_atom": -1.058, "band_gap_eV": 2.41, "least_direct_gap_eV": 2.44, "magnetic_order": "none"}, "measured": ["Measured at 295 K: a = 10.450 Å, b = 4.796 Å and c = 17.760 Å (Straus et al., Journal of the American Chemical Society, 2019; COD 4127358). The relaxed volume is 0.2% larger. In the measured cell, the relaxed fractional coordinates put every atom within 0.05 Å of its measured place."], "notes_on_the_results": {"notes": ["Relaxed CsPbI₃: space group Pnma, 20 atoms in the primitive cell, 44.60 Å³ per atom, 5.37 g/cm³", "Neighbours: Cs has 9 I at 3.87 to 4.13 Å. Pb has 6 I at 3.10 to 3.39 Å [PbI₆ octahedron, angles 85 to 95°]. I1 has 1 Pb at 3.10 Å and 4 Cs (2 at 3.87 and 2 at 3.88 Å). I2 has 2 Pb at 3.25 Å (95° apart) and 3 Cs (2 at 3.93 and 1 at 4.01 Å). I3 has 3 Pb (2 at 3.29 and 1 at 3.39 Å) and 2 Cs at 4.00 and 4.13 Å.", "Formation energy: −1.058 eV per atom, from bcc Cs (space group Im-3m), fcc Pb (space group Fm-3m) and solid I₂ (space group Cmce).", "Magnetism: no moments survive from a start with parallel spins.", "Band gap (rev-vdW-DF2): 2.41 eV, indirect, from a point near k = (0, 0.17, 0) to the zone-boundary point k = (0.5, 0, 0.5). The least direct gap is 2.44 eV, at a point near k = (0.42, 0, 0). Spin–orbit coupling, which is left out, may narrow this gap. In our tests on 186 insulators with lead, pooled over methods from PBE and r²SCAN to hybrids and G₀W₀, it took 0.3 eV off the gap in the median, and up to 1.4. Here k is in the reciprocal axes of the conventional cell."]}, "run_times": {"this_calculation": ["VASP, rev-vdW-DF2 single point (20 atoms, 6 k-points, spin-polarised, light settings): 3.5 min on 32 vCPUs (Intel Xeon).", "The learned potential PET-OMat, finite-difference Hessian to precondition DFT's relaxation, 2 runs (20 atoms): 12 s each on 4 vCPUs (AMD EPYC).", "VASP, rev-vdW-DF2 relaxation, 2 runs (20 atoms): 8.0 min (6 k-points, 4 steps) and 8.7 min (30 k-points, 3 steps) on 32 vCPUs.", "VASP, rev-vdW-DF2 single point with band energies (20 atoms, 12 k-points, bands at 76 k-points): 9.0 min on 32 vCPUs (AMD EPYC).", "Together these used 16 vCPU-hours."]}}